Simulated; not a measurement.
{"formula": "RbAs2Cl8", "space_group": "C2/m", "property": "effective masses", "method": {"name": "r²SCAN+rVV10 without spin–orbit coupling or phonons, as the bare bands' conductivity masses, averaged over each edge's carriers at 300 K", "program": "The DFT code and BoltzTraP2 26.3.1"}, "notes": ["A carrier's mass is the harmonic mean over directions.", "The distance to the next band is the least at one k-point, among the states within 0.1 eV of the edge.", "The moments are held in their order, which a real crystal may have lost at 300 K. Another order, even of nearly the same energy, can halve or double a heavy mass.", "Values are capped at 50 mₑ. A heavier mass is only rough, and the interpolation's noise can make it far too light.", "The remaining notes are on the crystal's structure and ground state.", "r²SCAN+rVV10 can choose the wrong magnetic order, or give one to a crystal that really has none."], "caution": "Some of these results are doubtful; see the notes after them.", "structure": {"cell": {"a": 12.417, "b": 6.564, "c": 8.222, "beta": 100.71}, "sites": [["Rb", "2a", 0, 0, 0], ["As", "4i", 0.2437, 0, 0.6584], ["Cl", "4i", 0.1198, 0, 0.4089], ["Cl", "4i", 0.4205, 0, 0.8624], ["Cl", "8j", 0.1676, 0.2489, 0.7727]], "relaxed_in": "r²SCAN+rVV10", "starting_structure": "a calculated one from the Alexandria database"}, "values": {"electron_mass_mₑ": 9.9, "electron_masses_by_direction_mₑ": {"at 18° from [101]": 4.2, "along b": 23, "at 6° from [10−1]": 49}, "electron_density_of_states_mass_mₑ": 8.8, "effective_density_of_conduction_states_at_300_K_per_cm3": 6.5e+20, "distance_to_the_next_conduction_band_of_its_spin_eV": 2.58, "hole_mass_mₑ": 19, "hole_masses_by_direction_mₑ": {"at 18° from [101]": 9.5, "along b": 23, "at 6° from [10−1]": "over 50"}, "hole_density_of_states_mass_mₑ": 11, "effective_density_of_valence_states_at_300_K_per_cm3": 9.5e+20, "distance_to_the_next_valence_band_of_its_spin_eV": 0.44}, "ground_state": {"method": "r²SCAN+rVV10", "program": "dft", "energy_above_hull_meV_per_atom": 104, "magnetic_order": "antiferromagnetic", "kind_of_order_is_decided_in_this_method": false}, "notes_on_the_results": {"notes": ["Holes: 9.49 mₑ at 18° from [101], 23.0 along b and 130 at 6° from [10−1], with a harmonic mean of 19.1. Their density-of-states mass, with all bands and valleys, is 11.3 mₑ. At the edge's own wavevector, the next band of its spin lies 0.61 eV lower. Among the states within 0.1 eV of the edge, that vertical distance falls to about 0.44 eV.", "The gap of these bands, 0.56 eV, is well under HSE06's, 1.11, so their edges may be other states than the real ones, or have other shapes.", "The magnetic cell is twice as large as the crystal's primitive cell. That folds the bands, so the next band can be the same one, brought from another wavevector.", "The remaining notes are on the crystal's structure and ground state.", "The magnetic order is undecided, since the lowest states are too close to rank with confidence.", "The gap depends on the order: in r²SCAN+rVV10 and on the same k-points, another state, with a net moment of 1.0 μB per formula unit, has a gap that is 0.09 eV narrower.", "Where a spin is spread over several atoms, as here, the gap in r²SCAN+rVV10 was typically about half of HSE06's in our tests."], "on_the_method": {"known_error": "We have no test on magnets or on bands as narrow as its electrons' and holes', whose masses depend strongly on the functional, and whose real carriers often hop as small polarons."}}, "run_times": {"this_property": ["r²SCAN+rVV10 single point with band energies, 6 runs (22 atoms, 60 k-points, spin-polarised): from 19 s (bands at 1 k-point) to 2.1 min (bands at 320 k-points) on 16 vCPUs (Intel Xeon), summing to 6.6 min.", "BoltzTraP2, band interpolation and Boltzmann transport (22 atoms, 4 bands, 183 irreducible k-points): 3 s on 4 vCPUs (Intel Xeon).", "Together these used 1.8 vCPU-hours."]}}